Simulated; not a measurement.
{"material": "amorphous SiO₂/largely crystalline HfO₂ with an oxide layer of Te", "family": "dipole layers between amorphous silica and largely crystalline hafnia", "design": {"dopant": "Te", "codopant": null, "share": 50}, "added_cations_1e14_per_cm2": {"Te": 7.26}, "method": "Learned potentials made this structure. NEP89 quenched the two films, and PET-MAD relaxed them, and then, with every mass set to 25 u, melted the middle of the stack at 5000 K, held it at 3200 K for 4.5 ps, cooled it to 1400 K in 9 ps and then to 100 K, and relaxed it. r²SCAN at 500 eV (PAW, Γ point, dipole correction) then relaxed it for up to 12 steps, towards 0.12 eV/Å. Atoms tagged 0 stayed where the potentials put them, and those tagged 2 moved as one body. The undoped stacks' and crystalline oxides' values were calculated beforehand in the DFT code, with the same PAW files. A threshold shift is the vacuum step of a blank, which is the same stack with a layer of HfO₂, less this stack's.", "check_against_measurements": "This method missed its check: for six elements, differences between mean shifts were 0.32 V off, where 0.25 was allowed and predicting no change gives 0.44. That supports a large change's direction, and not its size. The other quantities are unchecked. No measured shift was compared for Te.", "limits": "There is no silicon channel, gate metal or fixed charge, and the layer was put at the interface by hand. The potentials have no explicit long-range electrostatics. PET-MAD's energies favour large dipoles more than r²SCAN's do, so it probably exaggerates differences between layers. The slab's free faces can set its gap. The melt's height is fixed by an assumed volume for each oxide, which the added thickness mostly repeats.", "note": "This is one small glass. Its step scatters from glass to glass by 0.6 to 1.2 V, depending on the layer, so only the mean of many is a prediction. A state's shares are as the DFT code divides it among the atoms, and another division would give other shares.", "zero_of_the_shifts": "The blank only adds HfO₂ to HfO₂, which should shift nothing, yet its vacuum step lies 0.26 ± 0.05 V from that of the stack with no layer, for an unknown cause. So the zero of these shifts is unsure by about that much, and those from the blank were mostly more negative than the measured ones.", "threshold_shift_of_all_cells_V": {"mean": -0.907, "standard_error": 0.072, "cells": 128, "mean_from_the_stack_with_no_layer": -0.642}, "r2SCAN": {"vacuum_step_hafnia_less_silica_eV": -0.512, "slab_gap_eV": 2.986, "highest_filled_state_shares": {"O": 0.75, "Si": 0.0, "Hf": 0.04, "Te": 0.2}, "lowest_empty_state_shares": {"O": 0.45, "Si": 0.01, "Hf": 0.02, "Te": 0.52}, "threshold_shift_V": -1.432, "largest_force_left_eV_per_angstrom": 0.053, "dopants": {"Te": {"effective_coordination_number": 3.35, "oxygen_bond_angstrom": 1.937, "share_of_its_oxygens_on_Si": 0.27, "share_of_its_oxygens_on_Hf": 0.62}}, "Si_O_Si_bridges": 44, "oxygens_on_one_Si": 8, "O_O_bonds": 0}, "structure_from_the_learned_potentials": {"cell_angstrom": [10.5, 10.5, 30.0], "elements": "O O O O O Si Si O Si Si Si Si O O O O O O Si O O O Si O Si Si O Si Si O O O O O O Si O O O O Si O O O O Si Si Si O O O Si Si Si O O O O O O O Si O O O Si O O Si Si O O Hf Hf O Hf Hf O Hf O O O O O Hf O O O O Hf O O Hf Hf Hf Hf Hf O Hf O O Hf Hf O O O O O O O O Hf O O Hf O Hf O O O O O Hf O O Hf O O O O O Hf O O O O Hf O Hf O O O Hf O Te O O Te O O Te O O O O Te Te O O Te Te Te O O O O O O", "tags": "111000101010110100111100010011000101110011101011010100111101110001110000212121122211121111122121111122212111222222222221211111122122211121121222111111111111111111111111", "positions_angstrom": [[5.589, 9.924, 11.408], [1.265, 7.822, 9.711], [7.934, 8.802, 11.667], [3.056, 2.138, 5.227], [9.836, 2.84, 7.519], [6.588, 8.017, 8.476], [7.952, 7.299, 11.015], [6.633, 6.939, 7.272], [2.774, 8.224, 9.279], [5.746, 5.693, 6.784], [4.397, 2.795, 11.034], [9.728, 3.36, 5.965], [7.516, 0.361, 9.978], [2.078, 1.351, 13.664], [7.892, 8.933, 8.322], [3.494, 9.726, 12.895], [4.562, 0.267, 6.394], [6.863, 2.815, 7.46], [5.438, 3.466, 13.846], [9.922, 1.437, 12.05], [6.545, 2.792, 14.703], [6.699, 7.31, 9.928], [1.737, 2.535, 6.06], [1.404, 1.349, 7.136], [3.181, 6.99, 6.64], [0.394, 6.452, 9.856], [0.522, 5.616, 8.469], [4.098, 9.515, 7.261], [7.159, 10.245, 11.445], [7.744, 5.768, 14.822], [2.936, 9.624, 8.412], [5.341, 8.984, 8.15], [10.031, 4.957, 6.09], [7.462, 0.897, 12.522], [1.696, 6.51, 6.238], [0.161, 0.619, 10.874], [3.693, 8.28, 10.615], [1.728, 3.851, 12.944], [3.284, 7.019, 8.274], [5.412, 4.876, 8.145], [2.676, 0.538, 12.41], [0.505, 1.647, 9.654], [5.429, 3.268, 12.194], [1.871, 3.975, 6.829], [3.955, 2.989, 14.253], [6.883, 3.196, 5.865], [2.352, 2.893, 14.107], [2.28, 4.806, 11.754], [3.531, 8.483, 6.138], [3.234, 3.911, 10.763], [0.426, 2.668, 5.105], [4.461, 8.9, 11.896], [5.512, 3.273, 8.26], [0.095, 1.511, 8.092], [9.834, 9.867, 10.241], [7.486, 6.186, 12.095], [1.011, 5.479, 11.012], [2.316, 4.853, 17.51], [6.562, 4.777, 5.735], [3.656, 1.447, 11.485], [0.445, 4.077, 19.426], [8.658, 10.098, 9.118], [9.449, 0.382, 7.994], [4.343, 6.039, 6.06], [8.344, 2.953, 5.257], [8.683, 1.853, 13.021], [5.373, 2.718, 9.758], [5.416, 5.148, 13.838], [0.892, 5.282, 6.93], [4.426, 1.811, 6.018], [4.299, 2.592, 7.441], [5.72, 2.302, 5.17], [7.352, 1.8, 24.465], [0.422, 2.592, 20.77], [2.099, 0.657, 24.885], [0.361, 8.121, 20.761], [3.852, 1.807, 24.465], [5.625, 9.406, 21.263], [8.948, 0.226, 19.4], [2.096, 5.91, 24.893], [0.349, 3.06, 22.886], [9.099, 8.35, 24.834], [0.834, 6.888, 18.77], [5.642, 1.594, 21.145], [3.931, 2.721, 20.828], [5.604, 0.656, 24.888], [1.866, 3.284, 15.573], [5.657, 6.916, 20.912], [2.243, 4.162, 21.25], [7.332, 2.738, 20.802], [3.88, 3.977, 19.188], [0.347, 5.586, 23.078], [3.847, 7.06, 24.463], [2.325, 0.334, 19.218], [9.1, 9.718, 23.356], [2.159, 5.368, 19.584], [7.343, 8.065, 20.742], [7.271, 1.435, 19.198], [7.183, 6.223, 16.756], [9.066, 1.69, 20.951], [9.097, 5.908, 24.895], [0.349, 1.803, 24.466], [5.601, 9.721, 23.36], [10.042, 8.934, 18.991], [5.599, 5.912, 24.892], [9.027, 5.616, 17.207], [7.286, 9.388, 19.282], [5.568, 4.186, 21.173], [7.352, 0.335, 23.067], [5.599, 3.099, 24.84], [9.1, 3.095, 24.848], [2.098, 9.724, 23.356], [2.096, 8.352, 24.828], [0.348, 8.312, 22.876], [7.35, 7.057, 24.465], [0.348, 0.338, 23.07], [9.099, 4.467, 23.373], [7.359, 3.058, 22.887], [5.596, 8.353, 24.834], [2.217, 1.618, 20.926], [3.85, 8.312, 22.876], [5.693, 5.218, 17.385], [5.559, 5.425, 19.45], [1.834, 9.392, 17.645], [6.556, 8.091, 16.498], [5.645, 0.161, 19.587], [1.963, 9.439, 21.002], [7.354, 8.307, 22.878], [3.848, 5.585, 23.079], [3.836, 6.542, 19.287], [3.853, 0.338, 23.072], [5.599, 4.473, 23.37], [2.101, 3.098, 24.84], [9.02, 4.21, 21.259], [9.114, 6.905, 20.931], [2.041, 1.978, 17.856], [0.348, 7.059, 24.462], [7.397, 4.152, 19.315], [3.829, 8.015, 20.734], [9.098, 0.652, 24.886], [7.32, 6.648, 18.984], [7.351, 5.584, 23.079], [2.096, 4.471, 23.369], [3.851, 3.06, 22.883], [5.223, 5.912, 12.12], [0.735, 6.332, 15.805], [8.963, 0.352, 17.214], [3.275, 3.224, 17.245], [3.951, 9.405, 19.316], [1.997, 6.881, 21.014], [8.985, 5.138, 13.577], [8.389, 3.463, 12.762], [6.981, 10.441, 15.114], [9.12, 9.467, 21.218], [4.076, 1.419, 19.203], [5.517, 9.54, 15.955], [7.872, 1.416, 16.1], [3.246, 5.948, 12.368], [9.856, 4.039, 14.883], [8.98, 5.345, 19.595], [0.232, 4.699, 16.522], [0.408, 8.218, 17.399], [9.058, 1.443, 14.558], [1.504, 10.476, 11.469], [5.61, 0.196, 17.382], [5.175, 7.714, 12.769], [0.347, 0.96, 19.426], [9.374, 6.868, 10.324]]}, "structure_after_r2SCAN": {"cell_angstrom": [10.5, 10.5, 30.0], "elements": "O O O O O Si Si O Si Si Si Si O O O O O O Si O O O Si O Si Si O Si Si O O O O O O Si O O O O Si O O O O Si Si Si O O O Si Si Si O O O O O O O Si O O O Si O O Si Si O O Hf Hf O Hf Hf O Hf O O O O O Hf O O O O Hf O O Hf Hf Hf Hf Hf O Hf O O Hf Hf O O O O O O O O Hf O O Hf O Hf O O O O O Hf O O Hf O O O O O Hf O O O O Hf O Hf O O O Hf O Te O O Te O O Te O O O O Te Te O O Te Te Te O O O O O O", "tags": "111000101010110100111100010011000101110011101011010100111101110001110000212121122211121111122121111122212111222222222221211111122122211121121222111111111111111111111111", "positions_angstrom": [[5.6, 9.878, 11.376], [1.267, 7.814, 9.708], [7.953, 8.775, 11.647], [3.056, 2.138, 5.227], [9.836, 2.84, 7.519], [6.588, 8.017, 8.476], [7.963, 7.261, 11.022], [6.633, 6.939, 7.272], [2.773, 8.222, 9.283], [5.746, 5.693, 6.784], [4.438, 2.77, 11.049], [9.728, 3.36, 5.965], [7.539, 0.356, 9.995], [2.096, 1.336, 13.634], [7.892, 8.933, 8.322], [3.506, 9.703, 12.879], [4.562, 0.267, 6.394], [6.863, 2.815, 7.46], [5.498, 3.401, 13.835], [9.914, 1.356, 12.08], [6.586, 2.697, 14.694], [6.718, 7.29, 9.917], [1.737, 2.535, 6.06], [1.404, 1.349, 7.136], [3.181, 6.99, 6.64], [0.415, 6.434, 9.873], [0.522, 5.616, 8.469], [4.098, 9.515, 7.261], [7.166, 10.209, 11.447], [7.794, 5.622, 14.879], [2.936, 9.624, 8.412], [5.341, 8.984, 8.15], [10.031, 4.957, 6.09], [7.451, 0.826, 12.558], [1.696, 6.51, 6.238], [0.162, 0.595, 10.876], [3.7, 8.249, 10.609], [1.749, 3.856, 12.99], [3.284, 7.019, 8.274], [5.412, 4.876, 8.145], [2.697, 0.522, 12.387], [0.482, 1.647, 9.661], [5.507, 3.191, 12.186], [1.871, 3.975, 6.829], [3.996, 2.956, 14.215], [6.883, 3.196, 5.865], [2.395, 2.863, 14.121], [2.321, 4.803, 11.799], [3.531, 8.483, 6.138], [3.281, 3.901, 10.818], [0.426, 2.668, 5.105], [4.472, 8.867, 11.89], [5.512, 3.273, 8.26], [0.095, 1.511, 8.092], [9.855, 9.843, 10.223], [7.483, 6.169, 12.11], [1.071, 5.474, 11.015], [2.365, 4.674, 17.6], [6.562, 4.777, 5.735], [3.683, 1.417, 11.461], [0.553, 3.859, 19.518], [8.668, 10.089, 9.122], [9.449, 0.382, 7.994], [4.343, 6.039, 6.06], [8.344, 2.953, 5.257], [8.682, 1.758, 13.079], [5.382, 2.706, 9.746], [5.48, 5.088, 13.826], [0.892, 5.282, 6.93], [4.426, 1.811, 6.018], [4.299, 2.592, 7.441], [5.72, 2.302, 5.17], [7.436, 1.584, 24.562], [0.504, 2.388, 20.868], [2.183, 0.441, 24.981], [0.442, 7.936, 20.862], [3.935, 1.591, 24.561], [5.707, 9.199, 21.347], [9.026, 0.052, 19.484], [2.18, 5.694, 24.989], [0.432, 2.844, 22.982], [9.183, 8.134, 24.93], [0.923, 6.72, 18.85], [5.726, 1.387, 21.244], [4.013, 2.521, 20.922], [5.688, 0.44, 24.984], [1.937, 3.179, 15.616], [5.739, 6.717, 21.004], [2.342, 3.957, 21.343], [7.403, 2.532, 20.903], [3.944, 3.779, 19.253], [0.43, 5.37, 23.174], [3.931, 6.844, 24.559], [2.413, 0.162, 19.291], [9.184, 9.502, 23.452], [2.23, 5.167, 19.682], [7.42, 7.876, 20.835], [7.351, 1.263, 19.274], [7.251, 6.012, 16.852], [9.143, 1.482, 21.044], [9.181, 5.692, 24.992], [0.432, 1.587, 24.562], [5.684, 9.505, 23.456], [10.096, 8.739, 19.053], [5.683, 5.696, 24.988], [9.038, 5.267, 17.269], [7.376, 9.208, 19.379], [5.631, 3.982, 21.256], [7.435, 0.119, 23.164], [5.682, 2.883, 24.936], [9.184, 2.879, 24.944], [2.182, 9.508, 23.452], [2.18, 8.136, 24.925], [0.432, 8.096, 22.972], [7.434, 6.841, 24.561], [0.432, 0.122, 23.166], [9.182, 4.251, 23.469], [7.442, 2.842, 22.983], [5.679, 8.137, 24.931], [2.301, 1.411, 21.004], [3.934, 8.096, 22.973], [5.764, 5.021, 17.482], [5.634, 5.241, 19.552], [1.923, 9.194, 17.767], [6.646, 7.901, 16.568], [5.723, -0.032, 19.68], [2.027, 9.235, 21.073], [7.438, 8.091, 22.974], [3.932, 5.369, 23.176], [3.907, 6.35, 19.392], [3.936, 0.122, 23.168], [5.683, 4.257, 23.466], [2.185, 2.882, 24.936], [9.126, 4.003, 21.336], [9.177, 6.682, 21.028], [2.161, 1.781, 17.889], [0.431, 6.843, 24.558], [7.475, 3.99, 19.458], [3.901, 7.818, 20.83], [9.182, 0.436, 24.982], [7.407, 6.463, 19.064], [7.435, 5.368, 23.175], [2.18, 4.255, 23.465], [3.935, 2.844, 22.979], [5.269, 5.887, 12.134], [0.721, 6.078, 15.883], [9.034, 0.198, 17.253], [3.356, 3.078, 17.328], [4.028, 9.217, 19.421], [2.055, 6.672, 21.112], [9.062, 5.0, 13.684], [8.44, 3.375, 12.821], [7.028, 10.253, 15.191], [9.21, 9.262, 21.299], [4.165, 1.24, 19.288], [5.597, 9.332, 16.046], [7.923, 1.228, 16.159], [3.293, 5.933, 12.418], [9.89, 3.843, 14.936], [9.061, 5.148, 19.709], [0.265, 4.449, 16.599], [0.498, 8.045, 17.506], [9.064, 1.278, 14.597], [1.529, 10.469, 11.434], [5.687, -0.026, 17.471], [5.198, 7.688, 12.76], [0.429, 0.782, 19.491], [9.391, 6.829, 10.334]]}, "run_times": ["melt and quench of 2 cells with the learned potential PET-MAD, 64 runs (168 atoms): 2,813 to 6,024 s each on 4 vCPUs (AMD EPYC, Intel Xeon).", "r²SCAN relaxation, 128 runs (168 atoms): 122 to 810 s each on 16 vCPUs (AMD EPYC, Intel Xeon).", "HSE06 single point, 4 runs (168 atoms): 427 to 714 s each on 16 vCPUs (AMD EPYC, Intel Xeon)."]}